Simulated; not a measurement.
{"formula": "C10H12N2O8S2", "space_group": "P-1", "property": "band gap", "method": {"name": "HSE06, without phonons or spin–orbit coupling, but for the values that name the coupling", "program": "dft", "known_error": "In our tests on crystals of molecules or rare-gas atoms, HSE06's gap was 2 to 4.6 eV narrower than our G₀W₀'s and 3.8 narrower than one measured band gap, though 0.3 above one edge of absorption."}, "notes": ["Coordinates of k are in the reciprocal axes of the conventional cell."], "structure": {"cell": {"a": 6.837, "b": 6.81, "c": 7.863, "alpha": 71.51, "beta": 87.27, "gamma": 78.82}, "sites": [["C", "2i", 0.0399, 0.2384, 0.0243], ["C", "2i", 0.0487, 0.2567, 0.3684], ["C", "2i", 0.1209, 0.782, 0.6964], ["C", "2i", 0.125, 0.7923, 0.8699], ["C", "2i", 0.2104, 0.2847, 0.2578], ["H", "2i", 0.048, 0.2351, 0.8874], ["H", "2i", 0.0555, 0.2644, 0.5033], ["H", "2i", 0.2494, 0.804, 0.6114], ["H", "2i", 0.2552, 0.8212, 0.9233], ["H", "2i", 0.3201, 0.3072, 0.006], ["H", "2i", 0.3477, 0.3165, 0.2958], ["O", "2i", 0.2419, 0.7907, 0.2892], ["O", "2i", 0.4349, 0.092, 0.7574], ["O", "2i", 0.4521, 0.4063, 0.5291], ["O", "2i", 0.4865, 0.392, 0.8457], ["N", "2i", 0.2005, 0.2768, 0.0904], ["S", "2i", 0.4548, 0.7399, 0.2697]], "relaxed_in": "r²SCAN+rVV10", "starting_structure": "a measured one from the Crystallography Open Database"}, "values": {"band_gap_eV": 5.06, "gap_type": "indirect", "valence_top_at": "zone-boundary point k = (0, 0.5, 0)", "conduction_bottom_at": "zone-boundary point k = (0.5, 0.5, 0.5)", "least_direct_gap_eV": 5.12, "least_direct_gap_at": "zone-boundary point k = (0.5, 0.5, 0.5)", "band_gap_with_spin_orbit_eV": 5.06}, "ground_state": {"method": "r²SCAN+rVV10", "program": "dft", "energy_above_hull_meV_per_atom": 291, "band_gap_eV": 3.82, "magnetic_order": "none"}, "notes_on_the_results": {"notes": ["Spin–orbit coupling doesn't change the gap in r²SCAN on this structure, and so is taken not to change HSE06's."]}, "run_times": {"this_property": ["HSE06 single point with band energies (34 atoms, 18 k-points, bands at 6 k-points): 11 s on 16 vCPUs (AMD EPYC).", "r²SCAN single point, 2 runs (34 atoms): 5 s (36 k-points) and 9 s (120 k-points) on 16 vCPUs (AMD EPYC).", "r²SCAN single point with band energies, 2 runs (34 atoms, 36 k-points): 6 s (bands at 31 k-points) and 12 s (bands at 118 k-points) on 16 vCPUs (AMD EPYC).", "r²SCAN+SOC single point with band energies (34 atoms, 36 k-points, with a search for the band edges over many further k-points): 15 s on 16 vCPUs (AMD EPYC).", "Together these used 15 vCPU-minutes.", "Of these, the runs added for a study of the band edges with spin–orbit coupling (methods run: r²SCAN, r²SCAN+SOC) used 13 vCPU-minutes.", "A calculation may also rest on runs that weren't added for it."]}}